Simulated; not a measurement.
{"formula": "BaLu2F8", "space_group": "C2/m", "property": "Bader charges", "method": {"name": "r²SCAN, with Bader's analysis of the density", "program": "our DFT code", "known_error": "In our tests on over 100 crystals, our DFT code's and VASP's mean charges of an element differed by 0.01 e in the median, and by about 0.3 e at most, in perchlorates, where our DFT code's match a calculation with all the electrons."}, "notes": ["A Bader charge is not an oxidation state: in a salt it's usually smaller, and in an alloy it also counts how the atoms share the space.", "Our own script averages the atoms' charges, and gives any maximum of the density on a bond between two like atoms of a non-metal or metalloid to those atoms.", "The remaining notes are on the crystal's structure and ground state.", "r²SCAN puts Lu's filled 4f levels above fluorine's 2p band, so a fluoride's gap can be too narrow in r²SCAN. In our tests two Lu fluorides' gaps lay 1.2 to 1.3 eV under those with Y in place of Lu, against 0.2 to 0.3 in HSE06.", "The gap of a halide in r²SCAN is typically 25 to 35% too narrow, by our tests."], "structure": {"cell": {"a": 6.879, "b": 10.368, "c": 4.218, "beta": 99.39}, "sites": [["Ba", "2a", 0, 0, 0], ["Lu", "4h", 0, 0.3243, 0.5], ["F", "4g", 0, 0.2621, 0], ["F", "4i", 0.3949, 0, 0.2253], ["F", "8j", 0.1877, 0.1408, 0.5612]], "relaxed_in": "r²SCAN", "starting_structure": "a calculated one, made by putting other elements into a structure from the Materials Project or the Crystallography Open Database and relaxing it with the learned potential PET-OMat"}, "values": {"mean_charges_e": {"Ba": 1.75, "Lu": 2.38, "F": -0.81}, "mean_basin_volumes_Å3": {"Ba": 22.3, "Lu": 11.2, "F": 13.0}}, "ground_state": {"method": "r²SCAN", "program": "our DFT code", "energy_above_hull_meV_per_atom": 0, "magnetic_order": "none"}, "run_times": {"this_property": ["Our DFT code, r²SCAN single point with Bader charges (11 atoms, 288 k-points): 32 s on 4 vCPUs (Intel Xeon)."]}}